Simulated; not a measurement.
{"property": "segregation of a dopant, solute or vacancy to a planar fault", "host": "Al", "host_structure": "fcc", "fault": "coherent twin boundary on (1 1 1)", "guest": "Zn on a site of Al", "series": ["Guests on sites of Al at the coherent twin boundary on (1 1 1) in fcc Al"], "definition": "A segregation energy is that of the cell with the guest at a site, less that with it at the reference, 9.2 Å from the fault's middle. A negative one means that the fault binds the guest.", "method": "r²SCAN in VASP 6.6.1, with plane waves and PAW, in a fixed periodic cell of 192 sites, in which the faults lie 18 Å apart and the guest 9.8 Å from its images. The learned potential PET-MAD, which knows no charge, relaxed 15 starts, with the guest or its neighbours pushed off each site. r²SCAN relaxed every atom, from each ideal site, with no shake to break a start's symmetry. It took the PAW files Al and Zn, and our own optimiser moved the atoms. Any Bader charges are critic2's, on VASP's grid, and any moments are within the PAW spheres. The plane waves had a cutoff of 350 eV, with Gaussian smearing of 0.2 eV, and energies are taken to zero width. It was relaxed on 4×4×1 k-points, and its energy is on 10×10×2. Each final structure was run with and without spin, on the coarser mesh, and the lower state kept. PBEsol and RPBE repeated the main sites as single points on r²SCAN's structures, at 350 and 350 eV. The structures were scaled by 1.007 for PBEsol and 1.018 for RPBE, which brings the pure host to that functional's own volume. There is no spin–orbit coupling, and no vibration or temperature. Neighbours are listed out to 3.44 Å, or to 1.22 times the nearest one's distance if that is more. The clean fault's and the perfect crystal's values are from smaller cells, with their own meshes and cutoffs.", "known_errors": "No segregation energy has been checked directly. The changes that they imply in an intrinsic fault's energy missed their check against four measured alloys of Cu and Ag, with 5 to 10% of solute: all fell, as measured, but the median error was 75% (8 mJ/m²), and the three of Cu fell too far. Wider or longer cells, or denser k-meshes, moved the energies of ten substitutional solutes in nonmagnetic elemental metals by 0.005 eV (5%) on average, and at most by 0.02. Larger cells weren't tried in compounds. A search with three times the starts and no symmetry changed one of 13 cases drawn at random, none of them an interstitial, by over 0.01 eV. That was Ni in TiN, by 0.06, which can leave its site in several directions. A metal's expansion is an estimate, corrected by the finer mesh's stress and a guessed stiffness, and can differ by 0.05 Å from its relaxed structure's. Any checks and tests that are quoted were made in another program, our DFT code, on like cells. On six nonmagnetic solutes in metals, the two programs' segregation energies differed on average by 0.005 eV (6%) in r²SCAN, and 0.006 (9%) in PBEsol and RPBE.", "segregation_energy_on_the_site_nearest_the_fault's_middle_eV": {"r2SCAN": -0.002, "PBEsol": 0.003, "RPBE": 0.002}, "agreement": "Every method is within 0.01 of zero.", "lowest_site_near_the_fault": {"height_ang": -4.62, "segregation_energy_eV": {"r2SCAN": -0.007, "PBEsol": -0.007, "RPBE": -0.007}}, "sites": [{"height_ang": 0.0, "segregation_energy_eV": {"r2SCAN": -0.002, "PBEsol": 0.003, "RPBE": 0.002}, "r2SCAN": {"without_the_guest": {"stacking": "hexagonal", "neighbours_ang": "6 Al at 2.821, 6 Al at 2.838"}, "neighbours_ang": "6 Al at 2.814, 6 Al at 2.827", "move_off_the_site_ang": 0.0, "bader_charge_e": -0.6, "segregation_on_the_coarser_mesh_eV": -0.014}}, {"height_ang": -2.32, "segregation_energy_eV": {"r2SCAN": 0.012, "PBEsol": 0.008, "RPBE": 0.004}, "r2SCAN": {"without_the_guest": {"stacking": "cubic", "neighbours_ang": "9 Al at 2.820, 3 Al at 2.838"}, "neighbours_ang": "3 Al at 2.802, 6 Al at 2.812, 3 Al at 2.840", "move_off_the_site_ang": 0.01, "bader_charge_e": -0.5, "segregation_on_the_coarser_mesh_eV": -0.005}}, {"height_ang": -4.62, "segregation_energy_eV": {"r2SCAN": -0.007, "PBEsol": -0.007, "RPBE": -0.007}, "r2SCAN": {"without_the_guest": {"stacking": "cubic", "neighbours_ang": "9 Al at 2.820, 3 Al at 2.824"}, "neighbours_ang": "12 Al at 2.812", "move_off_the_site_ang": 0.0, "bader_charge_e": -0.5, "segregation_on_the_coarser_mesh_eV": -0.023}}, {"height_ang": -6.93, "segregation_energy_eV": {"r2SCAN": -0.005}, "r2SCAN": {"without_the_guest": {"stacking": "cubic", "neighbours_ang": "12 Al at 2.822"}, "neighbours_ang": "9 Al at 2.812, 3 Al at 2.818", "move_off_the_site_ang": 0.01, "bader_charge_e": -0.5, "segregation_on_the_coarser_mesh_eV": -0.008}}, {"height_ang": -9.24, "role": "the reference", "stands_at_eV": 0.0, "r2SCAN": {"without_the_guest": {"stacking": "cubic", "neighbours_ang": "12 Al at 2.821"}, "neighbours_ang": "12 Al at 2.813", "move_off_the_site_ang": 0.0, "bader_charge_e": -0.5}}], "change_in_the_fault's_energy_for_each_percent_of_those_sites_mJ_per_m2": {"about": "It's an estimate for dilute guests spread at random, with no segregation. One part sums the energies on the 5 atomic planes of Al nearest the fault, and is uncertain by about 0.6, from the reference alone. The other is from the clean fault's energies in our DFT code under biaxial strains of ±2%, as each per cent changes the lattice by −0.024%, taken as alike along all axes.", "r2SCAN": 0.2, "its_parts": {"from_the_sites": 0.2, "from_the_lattice": 0.0}}, "relaxation_volume_at_the_reference_from_the_cell's_pressure_r2SCAN_ang3": -1.1, "clean_fault_r2SCAN": {"energy_mJ_per_m2": 64.7, "expansion_along_the_normal_ang": 0.02, "volume_for_each_site_ang3": 15.91}, "perfect_crystal_r2SCAN": {"space_group": "Fm-3m (225)", "unstrained_cell_to_which_the_indices_refer": {"a_ang": 3.989, "b_ang": 3.989, "c_ang": 3.989, "alpha": 90.0, "beta": 90.0, "gamma": 90.0}, "bulk_modulus_at_fixed_shape_and_sites_GPa": 93}, "structures_r2SCAN": {"about": "The atoms are those nearest the guest, in Å from it, with z along the fault's normal.", "cell_ang": [[8.462, -4.885, 0.0], [0.0, 9.771, 0.0], [0.0, 0.0, 36.941]], "at_a_height_of_0.0_ang": ["Zn 0.000 0.000 0.000", "Al 1.408 2.437 0.000", "Al 2.814 0.001 0.000", "Al -1.406 -2.438 0.000", "Al 1.406 -2.438 0.000", "Al -2.814 0.001 0.000", "Al -1.408 2.437 0.000", "Al -1.405 0.811 -2.315", "Al -1.405 0.811 2.315", "Al 0.000 -1.623 -2.315", "Al 0.000 -1.623 2.315", "Al 1.405 0.811 -2.315", "Al 1.405 0.811 2.315", "Al -2.818 -1.627 -2.319", "Al -2.818 -1.627 2.319", "Al 2.818 -1.627 -2.319", "Al 2.818 -1.627 2.319", "Al 0.000 3.254 -2.319", "Al 0.000 3.254 2.319", "Al 4.231 2.443 0.000", "Al 0.000 -4.885 0.000", "Al -4.231 2.443 0.000", "Al 4.229 0.815 -2.319", "Al 4.229 0.815 2.319", "Al -2.820 3.255 -2.319", "Al -2.820 3.255 2.319", "Al -1.409 -4.070 -2.319", "Al -1.409 -4.070 2.319", "Al 1.409 -4.070 -2.319", "Al 1.409 -4.070 2.319"], "at_the_reference": ["Zn 0.000 0.000 0.000", "Al 1.406 0.812 -2.297", "Al 1.406 2.436 0.000", "Al 2.813 0.000 0.000", "Al -1.406 -0.812 2.297", "Al -1.406 -2.436 0.000", "Al 1.406 -0.812 2.297", "Al 0.000 -1.623 -2.297", "Al 1.406 -2.436 0.000", "Al -2.813 0.000 0.000", "Al 0.000 1.623 2.297", "Al -1.406 0.812 -2.297", "Al -1.406 2.436 0.000", "Al 2.820 1.628 2.303", "Al -2.820 -1.628 -2.303", "Al 0.000 -3.257 2.303", "Al 2.820 -1.628 -2.303", "Al -2.820 1.628 2.303", "Al 0.000 3.257 -2.303", "Al -4.230 -0.814 2.302", "Al 2.820 3.256 -2.302", "Al -2.820 -3.256 2.302", "Al 4.230 0.814 -2.302", "Al -1.410 -4.070 -2.302", "Al 2.820 -3.256 2.302", "Al 1.410 -4.070 -2.302", "Al 4.230 -0.814 2.302", "Al -4.230 0.814 -2.302", "Al -1.410 4.070 2.302", "Al -2.820 3.256 -2.302"]}, "run_times": ["r²SCAN relaxation of the perfect crystal, in VASP (1 atoms): 258 s on 16 vCPUs (AMD EPYC).", "r²SCAN relaxation of a fault, with single points of it and of the perfect crystal, in VASP (16 atoms): 1,008 s on 32 vCPUs (AMD EPYC).", "a search of a guest's sites and forms on the learned potential PET-MAD (192 atoms): 92 s on 16 vCPUs (AMD EPYC).", "r²SCAN runs of the wide cell without a guest, in VASP, 2 runs (192 atoms): 2,623 to 6,340 s each on 32 vCPUs (AMD EPYC).", "r²SCAN relaxation and single point of a guest at one site, in VASP, 5 runs (192 atoms): 5,378 to 14,429 s each on 32 vCPUs (AMD EPYC, Intel Xeon).", "PBEsol search for the perfect crystal's volume, in VASP (1 atoms): 50 s on 16 vCPUs (AMD EPYC).", "PBEsol single points on r²SCAN's structures, in VASP, 4 runs (192 atoms): 2,477 to 3,431 s each on 32 vCPUs (AMD EPYC).", "RPBE search for the perfect crystal's volume, in VASP (1 atoms): 55 s on 16 vCPUs (AMD EPYC).", "RPBE single points on r²SCAN's structures, in VASP, 4 runs (192 atoms): 2,515 to 3,070 s each on 32 vCPUs (AMD EPYC)."]}